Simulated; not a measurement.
{"material": "amorphous SiO₂/largely crystalline HfO₂ with an oxide layer of 75% Mg and 25% Ge", "family": "dipole layers between amorphous silica and largely crystalline hafnia", "design": {"dopant": "Ge", "codopant": "Mg", "share": 75}, "added_cations_1e14_per_cm2": {"Ge": 1.81, "Mg": 5.44}, "method": "Learned potentials made this structure. NEP89 quenched the two films, and PET-MAD relaxed them, and then, with every mass set to 25 u, melted the middle of the stack at 5000 K, held it at 3200 K for 4.5 ps, cooled it to 1400 K in 9 ps and then to 100 K, and relaxed it. r²SCAN at 500 eV (PAW, Γ point, dipole correction) then relaxed it for up to 12 steps, towards 0.12 eV/Å. Atoms tagged 0 stayed where the potentials put them, and those tagged 2 moved as one body. The undoped stacks' and crystalline oxides' values were calculated beforehand in the DFT code, with the same PAW files. A threshold shift is the vacuum step of a blank, which is the same stack with a layer of HfO₂, less this stack's.", "check_against_measurements": "This method missed its check: for six elements, differences between mean shifts were 0.32 V off, where 0.25 was allowed and predicting no change gives 0.44. That supports a large change's direction, and not its size. The other quantities are unchecked. No measured shift was compared for Ge.", "limits": "There is no silicon channel, gate metal or fixed charge, and the layer was put at the interface by hand. The potentials have no explicit long-range electrostatics. PET-MAD's energies favour large dipoles more than r²SCAN's do, so it probably exaggerates differences between layers. The slab's free faces can set its gap. The melt's height is fixed by an assumed volume for each oxide, which the added thickness mostly repeats.", "note": "This is one small glass. Its step scatters from glass to glass by 0.6 to 1.2 V, depending on the layer, so only the mean of many is a prediction. A state's shares are as the DFT code divides it among the atoms, and another division would give other shares.", "zero_of_the_shifts": "The blank only adds HfO₂ to HfO₂, which should shift nothing, yet its vacuum step lies 0.26 ± 0.05 V from that of the stack with no layer, for an unknown cause. So the zero of these shifts is unsure by about that much, and those from the blank were mostly more negative than the measured ones.", "threshold_shift_of_all_cells_V": {"mean": -0.305, "standard_error": 0.086, "cells": 127, "mean_from_the_stack_with_no_layer": -0.042}, "r2SCAN": {"vacuum_step_hafnia_less_silica_eV": -1.145, "slab_gap_eV": 4.036, "highest_filled_state_shares": {"O": 0.95, "Si": 0.0, "Hf": 0.05, "Ge": 0.0, "Mg": 0.0}, "lowest_empty_state_shares": {"O": 0.57, "Si": 0.05, "Hf": 0.1, "Ge": 0.24, "Mg": 0.04}, "threshold_shift_V": 0.261, "largest_force_left_eV_per_angstrom": 0.109, "dopants": {"Ge": {"effective_coordination_number": 3.97, "oxygen_bond_angstrom": 1.769, "share_of_its_oxygens_on_Si": 0.29, "share_of_its_oxygens_on_Hf": 0.57}, "Mg": {"effective_coordination_number": 4.11, "oxygen_bond_angstrom": 2.004, "share_of_its_oxygens_on_Si": 0.4, "share_of_its_oxygens_on_Hf": 0.75}}, "Si_O_Si_bridges": 42, "oxygens_on_one_Si": 12, "O_O_bonds": 0}, "structure_from_the_learned_potentials": {"cell_angstrom": [10.5, 10.5, 28.0], "elements": "O Si O O O O Si O O O Si O O Si O O Si Si Si O O Si O O O Si Si O Si O O O Si O O Si Si O O Si O Si O Si O O O O Si Si O O Si O O Si O O Si O O O O O O O Si O O O Si O O O Hf O O O O O Hf O O Hf O O Hf O O O Hf O O O Hf O O O Hf O Hf O O O O O O O O O O O Hf O O Hf Hf Hf O O Hf O O Hf Hf Hf Hf Hf Hf Hf O O O Hf Hf Hf O O O O O O Hf O O O Ge O O O O Ge Mg Mg Mg O O Mg O Mg Mg O", "tags": "010010001011001101110100101100110100100110001000000100100001011101101111112212221112112212212112212111222112122222112122222121222111111121111212111111111111111111", "positions_angstrom": [[7.891, 5.193, 6.272], [9.256, 1.807, 10.293], [6.822, 0.282, 8.002], [1.609, 0.13, 7.953], [1.673, 1.278, 10.291], [0.536, 1.276, 5.831], [8.693, 3.921, 6.937], [8.406, 7.182, 7.974], [6.112, 5.939, 12.642], [0.491, 7.145, 7.866], [8.872, 4.654, 10.048], [7.737, 1.893, 9.805], [2.058, 3.404, 5.323], [9.74, 7.282, 8.912], [9.716, 6.077, 10.09], [7.247, 9.12, 9.843], [4.563, 2.6, 8.211], [5.895, 5.436, 11.047], [3.453, 3.888, 10.594], [7.401, 5.005, 10.61], [5.439, 8.671, 7.706], [1.519, 7.471, 13.986], [3.94, 5.146, 5.184], [1.858, 6.798, 5.593], [2.907, 5.154, 9.771], [4.308, 0.776, 5.882], [6.256, 1.891, 13.522], [3.062, 7.25, 13.642], [6.03, 9.64, 8.856], [7.02, 7.79, 5.799], [4.379, 9.145, 12.136], [3.902, 1.231, 11.735], [7.302, 1.797, 8.268], [9.782, 8.641, 9.795], [4.41, 7.724, 5.438], [0.564, 7.515, 6.27], [8.619, 9.377, 10.666], [9.622, 7.086, 5.642], [4.414, 2.258, 5.134], [2.343, 1.672, 11.739], [9.199, 0.376, 11.117], [1.221, 1.483, 8.755], [6.127, 2.892, 8.309], [3.434, 6.524, 5.92], [6.997, 3.222, 12.927], [3.928, 3.719, 7.256], [5.436, 10.142, 5.525], [4.317, 1.161, 7.474], [8.194, 6.815, 6.393], [3.628, 3.622, 5.668], [8.135, 2.38, 6.984], [4.889, 4.195, 11.264], [0.884, 2.815, 6.252], [3.536, 6.479, 7.53], [10.098, 1.54, 8.949], [1.424, 10.497, 6.331], [8.848, 4.271, 8.497], [2.868, 0.084, 5.594], [5.616, 8.594, 6.089], [9.534, 3.35, 10.851], [0.703, 9.109, 6.012], [7.223, 1.222, 14.668], [2.404, 3.318, 11.684], [5.053, 10.335, 9.928], [10.112, 3.799, 6.163], [3.756, 2.665, 9.571], [3.638, 6.515, 9.184], [1.507, 2.741, 7.768], [5.2, 6.382, 9.907], [8.383, 8.685, 12.124], [4.911, 0.028, 11.537], [2.937, 7.772, 9.819], [6.609, 4.22, 15.363], [1.544, 8.942, 17.991], [10.077, 0.695, 21.337], [8.33, 10.079, 21.05], [10.094, 0.688, 19.265], [6.578, 9.757, 22.862], [8.328, 7.356, 20.858], [8.325, 2.106, 20.851], [9.674, 5.454, 15.706], [4.26, 8.375, 17.327], [10.052, 6.077, 19.256], [4.827, 8.61, 22.439], [9.422, 8.636, 18.418], [3.957, 2.718, 17.151], [1.326, 8.612, 22.443], [1.326, 4.833, 21.053], [5.316, 5.889, 17.081], [4.826, 10.08, 21.047], [8.326, 3.357, 22.437], [4.803, 2.178, 14.112], [8.328, 4.831, 21.05], [6.675, 8.394, 18.248], [8.259, 6.919, 18.545], [3.078, 2.064, 22.806], [3.082, 7.316, 22.815], [8.219, 4.865, 17.585], [6.577, 5.944, 21.341], [3.131, 0.844, 19.18], [9.966, 8.637, 16.379], [2.275, 0.624, 16.513], [4.825, 4.832, 21.051], [6.574, 7.316, 22.81], [6.576, 2.065, 22.804], [3.026, 6.322, 19.11], [4.235, 9.821, 15.166], [4.823, 7.357, 20.855], [8.578, 7.057, 16.509], [4.825, 2.106, 20.85], [10.073, 2.063, 22.809], [1.326, 10.081, 21.05], [3.076, 0.695, 21.335], [1.324, 7.359, 20.86], [8.536, 5.609, 13.916], [8.356, 10.493, 18.422], [8.328, 8.609, 22.441], [4.919, 1.841, 18.647], [3.076, 9.758, 22.863], [1.323, 2.108, 20.853], [4.825, 3.357, 22.436], [10.078, 9.756, 22.866], [10.074, 7.314, 22.819], [1.221, 7.075, 18.709], [10.076, 5.947, 21.344], [1.363, 0.397, 18.289], [1.325, 3.359, 22.439], [6.579, 0.694, 21.335], [3.076, 5.947, 21.343], [7.933, 9.774, 13.87], [9.326, 8.482, 14.466], [6.212, 3.428, 18.385], [6.622, 0.71, 19.262], [4.931, 7.074, 18.655], [5.917, 9.276, 16.482], [3.97, 1.358, 15.726], [6.576, 4.505, 22.864], [6.596, 6.044, 19.311], [8.379, 1.866, 17.612], [7.978, 9.883, 16.418], [9.534, 0.527, 14.111], [10.076, 4.504, 22.866], [9.086, 1.634, 15.752], [3.075, 4.505, 22.866], [0.482, 6.238, 14.223], [6.264, 0.558, 12.438], [6.99, 4.802, 13.728], [6.445, 8.627, 14.616], [9.821, 3.475, 15.639], [10.276, 0.214, 16.77], [0.55, 6.66, 16.842], [6.476, 4.619, 17.097], [2.782, 9.162, 16.334], [8.108, 3.226, 19.03], [0.615, 10.054, 13.604], [0.924, 8.236, 12.622], [1.644, 0.975, 12.958], [4.658, 8.363, 13.849], [5.392, 0.644, 17.014], [9.513, 7.174, 12.955], [2.719, 8.178, 11.623], [1.317, 8.67, 15.131]]}, "structure_after_r2SCAN": {"cell_angstrom": [10.5, 10.5, 28.0], "elements": "O Si O O O O Si O O O Si O O Si O O Si Si Si O O Si O O O Si Si O Si O O O Si O O Si Si O O Si O Si O Si O O O O Si Si O O Si O O Si O O Si O O O O O O O Si O O O Si O O O Hf O O O O O Hf O O Hf O O Hf O O O Hf O O O Hf O O O Hf O Hf O O O O O O O O O O O Hf O O Hf Hf Hf O O Hf O O Hf Hf Hf Hf Hf Hf Hf O O O Hf Hf Hf O O O O O O Hf O O O Ge O O O O Ge Mg Mg Mg O O Mg O Mg Mg O", "tags": "010010001011001101110100101100110100100110001000000100100001011101101111112212221112112212212112212111222112122222112122222121222111111121111212111111111111111111", "positions_angstrom": [[7.891, 5.193, 6.272], [9.264, 1.814, 10.272], [6.822, 0.282, 8.002], [1.609, 0.13, 7.953], [1.615, 1.316, 10.314], [0.536, 1.276, 5.831], [8.693, 3.921, 6.937], [8.406, 7.182, 7.974], [6.073, 5.955, 12.584], [0.491, 7.145, 7.866], [8.889, 4.658, 10.042], [7.74, 1.907, 9.801], [2.058, 3.404, 5.323], [9.74, 7.282, 8.912], [9.729, 6.082, 10.083], [7.232, 9.118, 9.838], [4.563, 2.6, 8.211], [5.899, 5.442, 10.995], [3.46, 3.888, 10.578], [7.417, 5.03, 10.59], [5.439, 8.671, 7.706], [1.476, 7.509, 13.885], [3.94, 5.146, 5.184], [1.858, 6.798, 5.593], [2.908, 5.159, 9.772], [4.308, 0.776, 5.882], [6.226, 1.93, 13.432], [3.014, 7.265, 13.526], [6.03, 9.64, 8.856], [7.02, 7.79, 5.799], [4.404, 9.111, 12.055], [3.842, 1.179, 11.703], [7.302, 1.797, 8.268], [9.769, 8.653, 9.772], [4.41, 7.724, 5.438], [0.564, 7.515, 6.27], [8.611, 9.39, 10.644], [9.622, 7.086, 5.642], [4.414, 2.258, 5.134], [2.316, 1.698, 11.752], [9.207, 0.379, 11.087], [1.221, 1.483, 8.755], [6.127, 2.892, 8.309], [3.434, 6.524, 5.92], [7.016, 3.238, 12.851], [3.928, 3.719, 7.256], [5.436, 10.142, 5.525], [4.317, 1.161, 7.474], [8.194, 6.815, 6.393], [3.628, 3.622, 5.668], [8.135, 2.38, 6.984], [4.922, 4.177, 11.198], [0.884, 2.815, 6.252], [3.536, 6.479, 7.53], [10.09, 1.54, 8.916], [1.424, 10.497, 6.331], [8.848, 4.271, 8.497], [2.868, 0.084, 5.594], [5.616, 8.594, 6.089], [9.549, 3.351, 10.835], [0.703, 9.109, 6.012], [7.15, 1.254, 14.6], [2.433, 3.336, 11.694], [5.038, 10.363, 9.885], [10.112, 3.799, 6.163], [3.734, 2.656, 9.558], [3.632, 6.516, 9.171], [1.507, 2.741, 7.768], [5.199, 6.386, 9.864], [8.346, 8.703, 12.089], [4.89, 0.019, 11.492], [2.931, 7.779, 9.78], [6.552, 4.236, 15.263], [1.453, 8.991, 17.862], [9.999, 0.758, 21.194], [8.252, 10.141, 20.907], [10.018, 0.748, 19.129], [6.5, 9.819, 22.719], [8.25, 7.418, 20.715], [8.247, 2.168, 20.708], [9.652, 5.498, 15.616], [4.182, 8.428, 17.203], [9.984, 6.134, 19.119], [4.748, 8.672, 22.296], [9.349, 8.692, 18.309], [3.876, 2.778, 16.993], [1.248, 8.674, 22.3], [1.248, 4.895, 20.91], [5.246, 5.936, 16.936], [4.748, 10.142, 20.905], [8.248, 3.419, 22.294], [4.768, 2.253, 13.977], [8.249, 4.893, 20.908], [6.597, 8.433, 18.113], [8.19, 6.972, 18.419], [3.0, 2.126, 22.664], [3.003, 7.378, 22.672], [8.146, 4.92, 17.463], [6.499, 6.007, 21.199], [3.058, 0.89, 19.046], [9.948, 8.682, 16.291], [2.205, 0.674, 16.397], [4.746, 4.894, 20.908], [6.495, 7.379, 22.667], [6.498, 2.127, 22.662], [2.961, 6.362, 18.981], [4.176, 9.874, 15.027], [4.745, 7.419, 20.712], [8.56, 7.103, 16.399], [4.746, 2.168, 20.708], [9.995, 2.125, 22.667], [1.248, 10.143, 20.907], [2.998, 0.758, 21.193], [1.245, 7.421, 20.718], [8.5, 5.643, 13.84], [8.28, 10.546, 18.298], [8.25, 8.671, 22.298], [4.833, 1.897, 18.489], [2.997, 9.82, 22.72], [1.245, 2.17, 20.71], [4.747, 3.419, 22.294], [10.0, 9.818, 22.723], [9.996, 7.376, 22.676], [1.162, 7.116, 18.58], [9.998, 6.009, 21.202], [1.286, 0.451, 18.161], [1.247, 3.421, 22.296], [6.5, 0.756, 21.192], [2.997, 6.009, 21.2], [7.874, 9.807, 13.828], [9.313, 8.551, 14.387], [6.14, 3.472, 18.262], [6.537, 0.755, 19.116], [4.858, 7.116, 18.512], [5.843, 9.341, 16.373], [3.877, 1.419, 15.57], [6.498, 4.567, 22.722], [6.517, 6.085, 19.17], [8.308, 1.917, 17.491], [7.906, 9.94, 16.299], [9.463, 0.587, 13.998], [9.998, 4.566, 22.724], [9.029, 1.693, 15.641], [2.996, 4.567, 22.724], [0.438, 6.283, 14.117], [6.238, 0.591, 12.36], [6.967, 4.82, 13.65], [6.392, 8.632, 14.544], [9.784, 3.518, 15.555], [10.212, 0.262, 16.643], [0.528, 6.685, 16.723], [6.409, 4.664, 16.983], [2.729, 9.235, 16.219], [8.037, 3.273, 18.894], [0.541, 10.097, 13.515], [0.887, 8.289, 12.532], [1.63, 1.049, 13.008], [4.621, 8.35, 13.781], [5.29, 0.709, 16.87], [9.471, 7.213, 12.902], [2.709, 8.18, 11.576], [1.288, 8.697, 15.035]]}, "run_times": ["melt and quench of 2 cells with the learned potential PET-MAD, 64 runs (162 atoms): 1,965 to 5,062 s each on 4 vCPUs (AMD EPYC, Intel Xeon).", "r²SCAN relaxation, 128 runs (162 atoms): 95 to 1,274 s each on 16 vCPUs (AMD EPYC, Intel Xeon).", "HSE06 single point, 3 runs (162 atoms): 422 to 584 s each on 16 vCPUs (AMD EPYC)."]}